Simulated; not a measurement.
{"formula": "Li4AlCr3O8", "space_group": "P2/m", "property": "magnetocrystalline anisotropy and orbital moments", "method": {"name": "r²SCAN with spin–orbit coupling, in the projected form, by second variation, without the spins' canting", "program": "dft", "known_error": "On insulators with first-row d³ or high-spin d⁵ ions in our tests, it missed the measured anisotropy by up to 0.35 meV per magnetic atom. On eight of those in the DFT code, second variation missed by up to 0.13 meV, which was half of that crystal's measured value, and gave the wrong sign for one with a tiny anisotropy. r²SCAN has no unique form for spins that can tilt. On 60 random magnets with small cells, in the DFT code but with older PAW data and coarser k-meshes, the spin–orbit part in its multicollinear form, which we trust less, differed from the projected form's by a median of 21%, and had the other sign for 6."}, "notes": ["The anisotropy is for 0 K, and includes the dipolar energy. We haven't tested the orbital moments against measurements.", "The remaining notes are on the crystal's structure and ground state.", "In our tests on oxides, the gap in r²SCAN with a U missed measured ones by 0.5 eV on average, and was about as often too wide as too narrow.", "r²SCAN+U can choose the wrong magnetic order, or give one to a crystal that really has none."], "caution": "Some of these results are doubtful; see the notes after them.", "values": {"anisotropy_constant_MJ_per_m3": 0.21, "anisotropy_energy_meV_per_magnetic_atom": 0.061, "easy_axis": "[0.32 0 1]", "hard_axis": "[1 0 0.01]", "direction_is_clear_of_the_known_error": false, "orbital_moments_μB": {"spins along [0.32 0 1]": {"Cr1": -0.023, "Cr2": -0.022}, "spins along b": {"Cr1": -0.02, "Cr2": -0.021}}}, "structure": {"cell": {"a": 4.974, "b": 5.764, "c": 5.053, "beta": 109.14}, "sites": [["Li", "1a", 0, 0, 0], ["Li", "1b", 0, 0.5, 0], ["Li", "2j", 0.5, 0.2469, 0], ["Al", "1g", 0.5, 0, 0.5], ["Cr", "1h", 0.5, 0.5, 0.5], ["Cr", "2k", 0, 0.2475, 0.5], ["O", "2m", 0.2536, 0, 0.7217], ["O", "2n", 0.2396, 0.5, 0.7287], ["O", "4o", 0.2651, 0.241, 0.2778]], "relaxed_in": "r²SCAN+U (U = 1 eV on Cr)", "starting_structure": "a calculated one from the Materials Project"}, "ground_state": {"method": "r²SCAN+U", "program": "dft", "energy_above_hull_meV_per_atom": 2, "magnetic_order": "antiferromagnetic"}, "notes_on_the_results": {"notes": ["In the calculated order, spins are opposed in all of the Cr2–Cr2 pairs at 2.85 Å and in all of the Cr1–Cr2 pairs at 2.88 Å. An element's sites are numbered as they come in the structure. The real crystal's pattern can be another.", "Spin–orbit coupling is added to the collinear state by second variation. In r²SCAN the spin moments within atomic spheres are Cr1 ±2.37, Cr2 ±2.38 μB. This calculation leaves out the U, so its moments and gap differ from the ground state's. Without spin–orbit coupling, and on a rough k-mesh, the gap is about 3.2 eV.", "The easiest direction comes out as [0.32 0 1]. Spins along b cost 0.061 meV per magnetic atom more, and along [1 0 0.01], the hardest, 0.085. The barrier between the first two is K = 0.214 MJ/m³. In our tests on insulators semilocal functionals have missed by as much as this K, so which direction is easiest is in some doubt.", "In meV per magnetic atom, the energy along b less that along [0.32 0 1] is made of +0.048 from spin–orbit coupling in second variation and +0.013 from the dipolar fields between the atoms (without a sample's shape). Half the change in each element's spin–orbit energy is Li +0.000, Al +0.000, Cr +0.046, O +0.001. That splits what two elements cause together equally between them, and would add up to the first part if second order were exact.", "Orbital moments are means over a site's atoms, projected on orthogonalised (Löwdin) atomic orbitals, in second variation, and positive where parallel to the atom's spin.", "The dipolar part is summed over the spin density of the run without spin–orbit coupling. It leaves out each atom's field on itself, taking an atom to be all the points that lie nearest to it. With touching spheres as the atoms, it would be +0.017 meV per magnetic atom, in place of +0.013.", "In its projected form, r²SCAN sees the spin density only along the direction that is being tested, so a tilt of the spins away from that direction has no exchange field. Symmetry lets the spins cant when they lie along some of these directions. The projected form leaves out the energy of that canting, which can exceed the whole anisotropy, and reverse its sign. Second variation in the multicollinear form, which includes canting but can also give an ion a false anisotropy, above all one of spin ½, would make the whole energy along b less that along [0.32 0 1] +0.058 meV per magnetic atom, in place of +0.061.", "The finest k-mesh has 288 points, with a smearing of 0.05 eV. The directions are compared by their free energies at that smearing. The PAW data and the cutoff, of 594 eV, are the defaults of the DFT code."]}, "run_times": {"this_property": ["r²SCAN single point (32 atoms, 36 k-points, spin-polarised): 22 s on 4 vCPUs (Intel Xeon).", "NumPy and SciPy, dipolar sum over the spin density: 18 s on 4 vCPUs (Intel Xeon).", "r²SCAN single point with force-theorem magnetic anisotropy, continued from the converged state, 2 runs (32 atoms, 36 k-points, 288-point k-mesh for the non-self-consistent bands, spin-polarised): 3.7 min each on 4 vCPUs (Intel Xeon).", "Together these used 32 vCPU-minutes."]}}